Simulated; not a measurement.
{"subject": "Segregation of Ge to the coincidence interface of Cu(111) with two sheets of graphene", "series": ["Guests at the coincidence interface of Cu(111) with two sheets of graphene, in which the guest changes", "Ge at the interfaces of Cu (fcc), in which the other material or the faces that meet changes"], "method": "Plane-wave PAW r²SCAN+rVV10, at a cutoff of 450 eV, with no spin–orbit coupling, zero-point energy or entropy. The periodic cell has 136 sites and one guest for every 0.66 nm² of the interface, 8.7 Å from its images. Its size is fixed, and its second interface, whose atoms are held, is 15.5 Å away across the Cu. The learned potential PET-MAD proposed forms at the interface from 23 starts. r²SCAN+rVV10 relaxed 6 of those forms, mostly the likeliest to be lowest. The perfect crystal, in a cell of 108 sites, was searched likewise. The starts had the guest both on sites and in holes, and an atom that it replaces goes to the perfect crystal. A guest beside a vacancy wasn't tried, and a large one may lie lower there. Nor was it tried on the sites of the C or inside that, where it may lie lower. Relaxations ran to 0.015 eV/Å, looser than the program's default, on 6 k-points with a Gaussian smearing of 0.25 eV. Each energy is a single point on 36 k-points, at a smearing of 0.15 eV, with a search for lower electronic states, extrapolated to no smearing. In those the program solves a few k-points and interpolates to the rest, which isn't its default, and the search's trials take a coarser mesh. The other cells' meshes are about as dense. The other methods are such single points on r²SCAN+rVV10's lowest structures, scaled to their own volume of Cu: rev-vdW-DF2 (390 eV, lengths × 1.0138) and RPBE+D4 (390 eV, lengths × 0.998). Neighbours are an element's atoms up to 1.25 times as far as its nearest. A segregation energy is a form's energy less that of the guest's lowest form in the perfect crystal, so a negative one means that the interface binds it. Whether the guest would dissolve or precipitate isn't tested.", "known_errors": "In our tests on 6 cases at interfaces, twice the area moved the lowest segregation energy by 0.04 eV on average (8% of the mean size, and at most 0.11 eV), and the change in the work of separation by 0.07 eV on average (8% of the mean size, and at most 0.18 eV). Harder searches on other potentials found a form over 0.05 eV lower, in the bulk or at the interface, in none of 20 random cases, and on the faces in 4 of 20. None of those tests had a compound wire or SiO2. ", "lab_check": "Too few measurements could be compared to pass or fail our segregation energies at interfaces. Against the only one, a loosely measured enthalpy at Al's interface with Al₂O₃, r²SCAN bound the guest too weakly, by 57% of the measured size.", "clean_interface": {"method": "r²SCAN+rVV10", "surface_cells_of_wire_and_partner": [12, 13], "angle_between_their_shortest_lattice_vectors_deg": 16.1, "wire_strain_percent": 0, "partner_principal_strains_percent": [-1.5, -1.5], "wire_thickness_A": 15.5, "partner_thickness_A": 6.6, "wire_atoms_in_a_full_layer": 12, "wire_atoms_added_at_the_interface": 0, "wires_outer_layers": [{"atoms": 12, "spacing_from_the_partners_first_layer_A": 3.26}], "pairs_across_the_interface": {"Cu-C": {"shortest_A": 3.28}}, "work_of_separation_J_m2": 0.49, "work_of_parting_one_layer_within_the_wire_J_m2": 3.25, "found_by": "learned potentials' searches over translations and the number of the wire's atoms, with the lowest forms relaxed in r²SCAN+rVV10. The orientation and termination were chosen, and the interface was kept sharp."}, "in_the_perfect_crystal": [{"form": "in place of Cu", "r²SCAN+rVV10": {"site_without_the_guest": {"neighbours": "12 Cu at a mean 2.52 Å", "Voronoi_volume_A3": 11.3}, "guest_to_neighbours_A": {"Cu": [2.54, 2.54, 2.54, 2.54, 2.54, 2.54, 2.54, 2.54, 2.54, 2.54, 2.54, 2.54]}, "guest_Voronoi_volume_A3": 11.6, "largest_move_of_the_host_A": 0.03, "guest_Bader_charge_e": -0.02, "guest_Hirshfeld_moment_muB": 0.0}, "rev-vdW-DF2": {"guest_Hirshfeld_moment_muB": 0.0}, "RPBE+D4": {"guest_Hirshfeld_moment_muB": 0.0}}], "at_the_interface": [{"form": "in place of Cu, 1.6 Å from the plane", "such_places_per_nm2": 4.56, "r²SCAN+rVV10": {"site_without_the_guest": {"neighbours": "9 Cu at a mean 2.51 Å and 8 C at a mean 3.72 Å", "Voronoi_volume_A3": 14.2}, "guest_to_neighbours_A": {"Cu": [2.52, 2.52, 2.52, 2.52, 2.53, 2.53, 2.62, 2.62, 2.62], "C": [3.25, 3.39, 3.53, 3.66, 3.77, 3.9, 3.9, 4.01]}, "guest_Voronoi_volume_A3": 14.8, "largest_move_of_the_host_A": 0.09, "guest_Bader_charge_e": -0.08, "guest_Hirshfeld_moment_muB": 0.0, "segregation_energy_eV": -0.74}, "rev-vdW-DF2": {"guest_Hirshfeld_moment_muB": 0.0}, "RPBE+D4": {"guest_Hirshfeld_moment_muB": 0.0}}, {"form": "in place of Cu, 1.6 Å from the plane (the roomiest site)", "such_places_per_nm2": 4.56, "r²SCAN+rVV10": {"site_without_the_guest": {"neighbours": "9 Cu at a mean 2.51 Å and 8 C at a mean 3.72 Å", "Voronoi_volume_A3": 14.2}, "guest_to_neighbours_A": {"Cu": [2.52, 2.52, 2.52, 2.53, 2.53, 2.53, 2.61, 2.62, 2.62], "C": [3.26, 3.38, 3.54, 3.67, 3.76, 3.89, 3.91, 4.0]}, "guest_Voronoi_volume_A3": 14.8, "largest_move_of_the_host_A": 0.1, "guest_Bader_charge_e": -0.08, "guest_Hirshfeld_moment_muB": 0.0, "segregation_energy_eV": -0.74}}, {"form": "in place of Cu, 1.6 Å from the plane", "such_places_per_nm2": 4.56, "r²SCAN+rVV10": {"site_without_the_guest": {"neighbours": "9 Cu at a mean 2.51 Å and 8 C at a mean 3.69 Å", "Voronoi_volume_A3": 14.2}, "guest_to_neighbours_A": {"Cu": [2.52, 2.52, 2.52, 2.53, 2.53, 2.53, 2.61, 2.62, 2.62], "C": [3.3, 3.33, 3.6, 3.64, 3.78, 3.82, 3.89, 3.91]}, "guest_Voronoi_volume_A3": 14.8, "largest_move_of_the_host_A": 0.13, "guest_Bader_charge_e": -0.08, "guest_Hirshfeld_moment_muB": 0.0, "segregation_energy_eV": -0.73}}, {"form": "in place of Cu, 1.6 Å from the plane", "such_places_per_nm2": 4.56, "r²SCAN+rVV10": {"site_without_the_guest": {"neighbours": "9 Cu at a mean 2.51 Å and 8 C at a mean 3.70 Å", "Voronoi_volume_A3": 14.2}, "guest_to_neighbours_A": {"Cu": [2.52, 2.52, 2.52, 2.52, 2.53, 2.53, 2.61, 2.61, 2.61], "C": [3.39, 3.41, 3.53, 3.56, 3.67, 3.69, 4.0, 4.03, 4.23]}, "guest_Voronoi_volume_A3": 14.8, "largest_move_of_the_host_A": 0.1, "guest_Bader_charge_e": -0.08, "guest_Hirshfeld_moment_muB": 0.0, "segregation_energy_eV": -0.73}}, {"form": "in place of Cu, 3.7 Å from the plane (the tightest site)", "such_places_per_nm2": 4.56, "r²SCAN+rVV10": {"site_without_the_guest": {"neighbours": "12 Cu at a mean 2.51 Å", "Voronoi_volume_A3": 11.2}, "guest_to_neighbours_A": {"Cu": [2.53, 2.53, 2.53, 2.53, 2.53, 2.53, 2.53, 2.54, 2.54, 2.54, 2.54, 2.54]}, "guest_Voronoi_volume_A3": 11.5, "largest_move_of_the_host_A": 0.09, "guest_Bader_charge_e": 0.01, "guest_Hirshfeld_moment_muB": 0.0, "segregation_energy_eV": 0.15}}, {"form": "in place of Cu, 3.7 Å from the plane", "such_places_per_nm2": 4.56, "r²SCAN+rVV10": {"site_without_the_guest": {"neighbours": "12 Cu at a mean 2.51 Å", "Voronoi_volume_A3": 11.2}, "guest_to_neighbours_A": {"Cu": [2.53, 2.53, 2.53, 2.53, 2.53, 2.54, 2.54, 2.54, 2.54, 2.54, 2.54, 2.55]}, "guest_Voronoi_volume_A3": 11.5, "largest_move_of_the_host_A": 0.11, "guest_Bader_charge_e": 0.01, "guest_Hirshfeld_moment_muB": 0.0, "segregation_energy_eV": 0.15}}], "lowest_form": {"segregation_energy_eV": {"r²SCAN+rVV10": -0.74, "rev-vdW-DF2": -0.64, "RPBE+D4": -0.73}, "agreement": "The methods agree on the sign. In r²SCAN+rVV10, rev-vdW-DF2 and RPBE+D4 the interface binds the guest. They span 0.10 eV, or 14% of the largest."}, "cohesion": {"method": "The cell is parted between its two materials by 13 Å of vacuum, with a dipole correction, and relaxed. The change in the work of separation is the guest's energy on the faces less that in its lowest form at the interface (Rice and Wang's measure), so a positive one strengthens it and a negative one embrittles it. This is ideal brittle parting, with no plasticity, and it matters only as far as the guest gathers there. r²SCAN+rVV10 relaxed 3 of the potential's forms on the faces. The two materials stay joined at the cell's second interface.", "lab_check": "This sort missed its lab check, of the sign of a guest's effect on adhesion. With the guest in the lowest form that counted on either face, r²SCAN (in some cases r²SCAN+rVV10) had the right sign in 12 of 13 cases where it lowers a measured adhesion, and in 6 of 11 where it raises one (3 of 11 before we found values on oxides' faces unsound, and stopped counting them). With the guest kept on the wire's face those were 9 of 13 and 9 of 11. Most of the measurements are loose, and a bare face can be far more reactive than a real one.", "doubts": ["Some of these results are doubtful; see the notes after them."], "with_the_guest_on_the_face_of_the_wire": {"form": "in place of Cu, 0.2 Å beyond the outermost plane of the face of Cu", "r²SCAN+rVV10": {"site_without_the_guest": {"neighbours": "9 Cu at a mean 2.51 Å"}, "guest_to_neighbours_A": {"Cu": [2.53, 2.53, 2.53, 2.53, 2.53, 2.53, 2.69, 2.69, 2.69]}, "largest_move_of_the_host_A": 0.2, "guest_Bader_charge_e": -0.09, "guest_Hirshfeld_moment_muB": 0.0, "change_in_work_function_eV": -0.04, "segregation_energy_eV": -0.85}, "rev-vdW-DF2": {"guest_Hirshfeld_moment_muB": 0.0}, "RPBE+D4": {"guest_Hirshfeld_moment_muB": 0.0}, "change_in_work_of_separation_eV_per_guest": {"r²SCAN+rVV10": -0.11, "rev-vdW-DF2": -0.06, "RPBE+D4": -0.11}, "at_this_coverage": {"r²SCAN+rVV10": {"J_m2": -0.03, "percent_of_the_clean_work": -5.5}}, "agreement": "The methods agree on the sign. In r²SCAN+rVV10, rev-vdW-DF2 and RPBE+D4 it lowers the work of separation of the interface. They span 0.05 eV, or 45% of the largest."}, "with_the_guest_on_the_face_of_the_other_material": {"form": "added, 2.6 Å beyond the outermost plane of the face of C", "r²SCAN+rVV10": {"guest_to_neighbours_A": {"C": [2.48, 2.88, 2.88, 2.89]}, "largest_move_of_the_host_A": 0.17, "guest_Bader_charge_e": 0.11, "guest_Hirshfeld_moment_muB": 1.52, "change_in_work_function_eV": 0.19, "segregation_energy_eV": 3.58}, "rev-vdW-DF2": {"guest_Hirshfeld_moment_muB": 1.46}, "RPBE+D4": {"guest_Hirshfeld_moment_muB": 1.48}, "change_in_work_of_separation_eV_per_guest": {"r²SCAN+rVV10": 4.31, "rev-vdW-DF2": 3.89, "RPBE+D4": 4.01}, "at_this_coverage": {"r²SCAN+rVV10": {"J_m2": 1.05, "percent_of_the_clean_work": 214.0}}, "agreement": "The methods agree on the sign. In r²SCAN+rVV10, rev-vdW-DF2 and RPBE+D4 it raises the work of this parting, which isn't the easiest. They span 0.42 eV, or 10% of the largest."}, "notes_on_the_results": {"doubts": ["In RPBE+D4, on the faces, the program questioned a state or an energy (dispersion_reference_change)."]}}, "structure": {"about": "The lowest form at the interface, relaxed in r²SCAN+rVV10, in Å, from the guest outwards. The interface is normal to z.", "cell": [[7.552, 4.36, 0.0], [-7.552, 4.36, 0.0], [0.0, 0.0, 22.1]], "atoms": "Ge 0.00 0.00 0.00; Cu 2.52 0.00 -0.11; Cu -2.52 0.00 -0.12; Cu 1.26 2.18 -0.11; Cu -1.26 -2.18 -0.11; Cu -1.26 2.19 -0.11; Cu 1.26 -2.19 -0.12; Cu 1.25 0.72 -2.18; Cu -1.25 0.72 -2.18; Cu 0.00 -1.45 -2.18; C -0.40 0.13 3.23; C 0.56 -0.88 3.22; C -0.02 1.47 3.21; Cu 0.00 2.91 -2.17; Cu -2.52 -1.46 -2.16; Cu 2.52 -1.46 -2.17; C -1.76 -0.21 3.20; C 1.92 -0.54 3.20; C 0.18 -2.22 3.20; C 1.34 1.80 3.19; C 2.31 0.80 3.18; C -2.15 -1.55 3.18; C -0.99 2.47 3.18; C -1.18 -2.56 3.18; C -2.73 0.80 3.19; Cu 0.00 4.36 -0.13; Cu -3.77 -2.18 -0.13; Cu 3.77 -2.18 -0.13; Cu 2.51 2.90 -2.15; Cu 3.77 0.72 -2.15; Cu -1.26 -3.63 -2.15; Cu -2.51 2.90 -2.15; Cu -3.77 0.72 -2.16; Cu 1.26 -3.63 -2.15; Cu 0.00 1.45 -4.23; Cu 1.26 -0.73 -4.23; Cu -1.27 -0.73 -4.23; C -2.34 2.14 3.18; C 2.89 -1.55 3.19; C 1.14 -3.23 3.18; C 1.72 3.15 3.17; C 3.66 1.13 3.16; C 2.50 -2.89 3.18; C -0.60 3.82 3.17; Cu -5.03 0.00 -0.13; Cu 5.03 0.00 -0.12; C -3.50 -1.89 3.16; Cu 2.51 1.45 -4.21; Cu -2.52 1.45 -4.21; Cu 0.00 -2.91 -4.21; C -4.08 0.46 3.18; C 4.24 -1.21 3.17; C -4.47 -0.88 3.17; C 4.63 0.13 3.16; Cu 1.26 3.63 -4.20; Cu -1.26 3.63 -4.20; Cu 3.77 -0.73 -4.20; Cu -3.78 -0.73 -4.20; Cu 0.00 0.00 -6.27; C -0.39 0.11 6.46; C 0.96 0.44 6.46; C -0.78 -1.24 6.45; C -1.36 1.11 6.46; Cu 5.03 1.45 -4.20; Cu -5.04 1.45 -4.20; Cu -1.26 2.18 -6.26; Cu 1.26 2.18 -6.26; Cu 2.52 0.00 -6.26; Cu -1.26 -2.18 -6.26; Cu -2.52 0.00 -6.26; Cu 1.26 -2.19 -6.26; C 1.93 -0.56 6.46; C 5.99 0.46 3.16; C 0.19 -2.24 6.45; C 1.35 1.78 6.46; C 1.54 -1.91 6.46; C -2.14 -1.57 6.44; C -0.97 2.45 6.46; C 0.38 2.79 6.46; C -2.72 0.78 6.46; C -3.10 -0.56 6.45; C 3.29 -0.23 6.45; C 2.71 2.12 6.45; C -0.20 -3.58 6.45; C 3.67 1.11 6.44; C -6.80 -0.21 3.17; Cu 0.00 4.36 -6.26; Cu -3.77 -2.18 -6.26; Cu 3.77 -2.18 -6.26; C -3.68 1.78 6.46; C 4.25 -1.23 6.45; C -4.46 -0.90 6.45; Cu 5.03 0.00 -6.25; Cu -5.03 0.00 -6.25; C 5.03 1.45 6.44; C -5.04 1.45 6.46; C -5.43 0.11 6.46; Cu 1.26 0.72 -8.31; Cu -1.26 0.73 -8.31; Cu 0.00 -1.46 -8.31; C 5.61 -0.90 6.45; Cu 0.00 2.90 -8.31; Cu 2.51 -1.46 -8.31; Cu -2.52 -1.46 -8.31; C 6.00 0.44 6.44; Cu 3.78 0.72 -8.31; Cu 2.52 2.91 -8.31; Cu -3.78 0.73 -8.31; C -6.78 -0.23 6.46; Cu -0.01 0.00 9.71; Cu 5.03 -1.45 -8.31; Cu 1.25 2.17 9.71; Cu 1.25 -2.18 9.71; Cu -1.26 2.18 9.71; Cu 2.51 -0.01 9.72; Cu -2.53 0.00 9.72; Cu -1.27 -2.18 9.72; Cu 6.29 0.72 -8.31; Cu -6.30 0.72 -8.31; Cu -0.01 1.45 -10.35; Cu -1.26 -0.73 -10.35; Cu 1.25 -0.73 -10.35; Cu -3.78 2.17 9.71; Cu 0.00 4.36 9.72; Cu 3.77 2.17 9.72; Cu 2.51 1.45 -10.35; Cu -0.01 -2.91 -10.35; Cu -2.53 1.45 -10.35; Cu -5.04 -0.01 9.71; Cu 5.03 0.00 9.72; Cu 3.77 -0.73 -10.35; Cu 1.25 3.63 -10.35; Cu -1.27 3.63 -10.35; Cu -3.78 -0.73 -10.35; Cu 5.03 1.45 -10.35; Cu -5.04 1.45 -10.36"}, "run_times": ["r²SCAN+rVV10 stresses of the perfect crystal, for its lattice, in the DFT code (1 atoms): 5 s on 16 vCPUs (AMD EPYC).", "relaxations with the learned potential PET-MAD, which propose the guest's sites, 3 runs (108 to 136 atoms): 102 to 241 s each on 16 vCPUs (AMD EPYC, Intel Xeon).", "r²SCAN+rVV10 relaxation, 17 runs (108 to 137 atoms): 95 to 2,914 s each on 8 vCPUs (AMD EPYC, AMD EPYC 9755, Intel Xeon).", "r²SCAN+rVV10 single point, with a search for lower electronic states, in the DFT code, 10 runs (108 to 136 atoms): 357 to 1,142 s each on 16 vCPUs (AMD EPYC, AMD EPYC 9755, Intel Xeon).", "rev-vdW-DF2 stresses of the perfect crystal, for its lattice, in the DFT code (1 atoms): 6 s on 16 vCPUs (AMD EPYC).", "rev-vdW-DF2 single point, with a search for lower electronic states, in the DFT code, 2 runs (108 atoms): 392 to 1,221 s each on 8 vCPUs (AMD EPYC, Intel Xeon).", "RPBE+D4 stresses of the perfect crystal, for its lattice, in the DFT code (1 atoms): 6 s on 16 vCPUs (AMD EPYC).", "RPBE+D4 single point, with a search for lower electronic states, in the DFT code, 2 runs (108 atoms): 452 to 542 s each on 8 vCPUs (AMD EPYC).", "rev-vdW-DF2 single point, with a search for lower electronic states, in the DFT code, 2 runs (136 atoms): 227 to 319 s each on 16 vCPUs (AMD EPYC).", "RPBE+D4 single point, with a search for lower electronic states, in the DFT code, 2 runs (136 atoms): 257 to 410 s each on 16 vCPUs (AMD EPYC, Intel Xeon).", "r²SCAN+rVV10 single point, with a search for lower electronic states, in the DFT code, 3 runs (136 to 137 atoms): 45 to 84 s each on one H100.", "r²SCAN+rVV10 relaxation (137 atoms): 27 s on one H100.", "rev-vdW-DF2 single point, with a search for lower electronic states, in the DFT code, 2 runs (136 to 137 atoms): 32 to 35 s each on one H100.", "rev-vdW-DF2 single point, with a search for lower electronic states, in the DFT code (136 atoms): 24 s on one H200.", "RPBE+D4 single point, with a search for lower electronic states, in the DFT code, 2 runs (136 to 137 atoms): 25 to 36 s each on one H100.", "RPBE+D4 single point, with a search for lower electronic states, in the DFT code (136 atoms): 29 s on one H200."]}